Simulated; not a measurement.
{"formula": "VPd5Al", "space_group": "P4/mmm", "property": "relaxed structure and formation energy", "method": {"name": "r²SCAN", "program": "dft", "known_error": "On magnetic metals in our tests, it missed measured formation enthalpies by 0.08 eV per atom and volumes by 2% on average. Its competing phases and elements may have used any of our builds. Put on one zero, their energies agreed within 0.13 meV per atom in nine of ten, but about one magnetic run in fifty ended in another state."}, "notes": ["A learned potential took the relaxation's first steps, and DFT finished it. No distortion of lower symmetry was looked for, except any that an order of spins or orbitals brings, so the crystal may be unstable against one.", "The hull is built from a list of measured and predicted phases of these elements, in the same method. Most of those were relaxed by a learned potential and then loosely by DFT, which in a few left the potential's cell as it was.", "In our tests the cohesive energies of 22 transition metals missed by 0.4 eV per atom on average, and a compound carries its elements' errors in proportion.", "The states at the Fermi level are averaged over about 0.1 eV.", "A label such as Pd1 counts that element's sites, in the structure's order.", "The formation energy is relative to bcc V, fcc Pd (ferromagnetic in r²SCAN, unlike the real metal; the moments lower that metal by about 10 meV per Pd atom) and fcc Al.", "Our list of phases has no other structure of this formula, so none was compared.", "r²SCAN can give a metal moments that are too large, or that the real one lacks, and can choose the wrong order."], "structure": {"cell": {"a": 3.941, "c": 6.828}, "sites": [["V", "1a", 0, 0, 0], ["Pd", "1c", 0.5, 0.5, 0], ["Pd", "4i", 0, 0.5, 0.277], ["Al", "1d", 0.5, 0.5, 0.5]], "relaxed_in": "r²SCAN", "before_relaxation": {"source": "a calculated one from the Alexandria database", "space_group": "P4/mmm", "cell": {"a": 3.968, "c": 6.878}, "sites": [["V", "1a", 0, 0, 0], ["Pd", "1c", 0.5, 0.5, 0], ["Pd", "4i", 0, 0.5, 0.2754], ["Al", "1d", 0.5, 0.5, 0.5]]}}, "values": {"formation_energy_eV_per_atom": -0.463, "energy_above_hull_meV_per_atom": 50, "cohesive_energy_eV_per_atom": 4.57, "band_gap_eV": 0.0, "states_at_fermi_level_per_eV_per_atom": 0.35, "unenhanced_sommerfeld_coefficient_mJ_per_K2_per_mol_of_atoms": 0.84, "density_g_per_cm3": 9.55, "volume_Å3_per_atom": 15.15, "magnetic_order": "antiferromagnetic", "kind_of_order_is_decided_in_this_method": true, "net_moment_μB_per_formula_unit": 0.0, "dimensions_of_bonding": 3, "is_polar": false, "nearest_neighbours_Å": {"Pd–Al": 2.49, "Pd–Pd": 2.73, "V–Pd": 2.73}, "neighbours": {"V": "12 Pd (8 at 2.73 and 4 at 2.79 Å) [cuboctahedron]", "Pd1": "8 Pd at 2.73 Å and 4 V at 2.79 Å [cuboctahedron]", "Pd2": "2 Al at 2.49 Å, 2 V at 2.73 Å and 7 Pd (2 at 2.73, 4 at 2.79 and 1 at 3.05 Å)", "Al": "8 Pd at 2.49 Å [cube]"}, "shortest_distances_of_other_pairs_Å": {"V–V": 3.94, "Al–Al": 3.94}, "lowest_mixture_of_other_formulas": [{"formula": "VPd3", "space_group": "I4/mmm", "share_of_atoms": 0.571, "formation_energy_eV_per_atom": -0.278, "structure_is_from": "the Materials Project"}, {"formula": "Pd2Al", "space_group": "Pnma", "share_of_atoms": 0.429, "formation_energy_eV_per_atom": -0.828, "structure_is_from": "the Materials Project"}], "energy_above_that_mixture_meV_per_atom": 50}, "run_times": {"relaxation_and_ground_state": ["The learned potential PET-OMat, first guess at the structure, which DFT may not use (7 atoms): 11 s on 4 vCPUs (AMD EPYC).", "r²SCAN single point, 10 runs: from 8 s (7 atoms, 392 k-points, light settings) to 24 s (7 atoms, 810 k-points, spin-polarised) on 4 vCPUs (AMD EPYC), summing to 2.6 min.", "r²SCAN single point, 3 runs (14 atoms, spin-polarised): from 13 s (216 k-points, light settings) to 14 s (490 k-points) on 16 vCPUs (AMD EPYC), summing to 40 s.", "r²SCAN relaxation, 2 runs (7 atoms, spin-polarised): 9 s (384 k-points, 5 steps) and 10 s (810 k-points, 4 steps) on 16 vCPUs (AMD EPYC).", "r²SCAN single point with band energies (14 atoms, 490 k-points, bands at 123 k-points, spin-polarised): 34 s on 16 vCPUs (AMD EPYC).", "Together these used 36 vCPU-minutes."]}}